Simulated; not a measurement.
{"formula": "K2PdS2", "space_group": "Immm", "property": "orbital make-up of the electronic states", "method": {"name": "r²SCAN, with Löwdin's projections of the states", "program": "our DFT code", "known_error": "In our tests on 61 crystals, our DFT code and VASP agreed within 0.05 eV on a centre and 1 point on a share nine times in ten, but another choice of orbitals often changes a share by 10 to 60% of itself, and typically moves a centre by 0.1 eV, or by 0.3 for an early metal's d and 0.7 for a metal's p."}, "notes": ["Our DFT code projects the states on free atoms' orbitals, made orthogonal by Löwdin's method, and our own script averages over energy, so counts and shares are approximate.", "A shell's centre is the mean energy of the middle 80% of its filled states, over all its element's atoms, and its marks are the means around their 10% and 90% points. Its count includes its share of the bonds, so a formally empty shell has one too.", "Energies are from the valence-band top, and states are counted down to −12 eV, or −17 for K 3p and S 3p. A shell may have gaps between its marks, so its centre is a mean and needn't be a level. Weight in a distant band can pull a mark far out, and the centre too.", "The shares of the highest filled and the lowest empty state are means over any states that are degenerate with them. Those within 0.3 eV can differ, since a flatter band nearby can outweigh that state.", "The rest of the states lies in shells that aren't named, such as most elements' outer s, or in no orbital, as between the atoms. Most metals' empty p shells aren't projected on, so their neighbours' counts and shares take in part of that weight.", "The remaining notes are on the crystal's structure and ground state.", "The gap in r²SCAN is typically 20 to 30% too narrow, by our tests."], "caution": "The crystal's structure or ground state is in some doubt; see the notes after the results.", "values": {"filled_shells": {"K 3p": {"electrons_per_atom": 6.0, "centre_eV": -13.82, "lower_mark_eV": -14.1, "upper_mark_eV": -13.6}, "Pd 4d": {"electrons_per_atom": 9.0, "centre_eV": -2.39, "lower_mark_eV": -4.5, "upper_mark_eV": -0.7}, "S 3p": {"electrons_per_atom": 4.9, "centre_eV": -2.28, "lower_mark_eV": -4.5, "upper_mark_eV": -0.5}}, "shares_within_0.3_eV_of_the_valence_band_top_percent": {"S 3p": 55, "Pd 4d": 40, "the rest": 5}, "shares_within_0.3_eV_of_the_conduction_band_bottom_percent": {"S 3p": 45, "Pd 4d": 36, "the rest": 18}, "shares_of_the_highest_filled_state_percent": {"S 3p": 58, "Pd 4d": 40, "the rest": 2}, "shares_of_the_lowest_empty_state_percent": {"S 3p": 41, "Pd 4d": 37, "the rest": 22}}, "structure": {"cell": {"a": 3.614, "b": 7.143, "c": 9.363}, "sites": [["K", "4i", 0, 0, 0.3085], ["Pd", "2b", 0, 0.5, 0.5], ["S", "4g", 0, 0.2172, 0]], "relaxed_in": "r²SCAN", "starting_structure": "a calculated one from the Materials Project"}, "ground_state": {"method": "r²SCAN", "program": "our DFT code", "energy_above_hull_meV_per_atom": 0, "magnetic_order": "none"}, "notes_on_the_results": {"notes": ["The highest energy at which K 3p holds most of the states is −13.62 eV, and the next band begins 0.55 eV above that.", "The remaining notes are on the crystal's structure and ground state.", "Learned potentials relaxed some other structures of this formula and put them higher, and DFT didn't calculate them, so one may still be lower."]}, "run_times": {"this_property": ["Our DFT code, r²SCAN single point with density of states (5 atoms, 8×8×8 k-mesh, 17×17×17 k-mesh for the density of states): 20 s on 16 vCPUs (AMD EPYC)."]}}